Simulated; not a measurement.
{"property": "XPS core-level shifts at a defect", "host": "α-Al₂O₃", "formula": "Al2O3", "space_group": "R-3c", "defect": "Hf on a site of Al next to Mg on a site of Al", "symbol": "Hf_Al–Mg_Al(0)", "charge": 0, "series": ["Core-level shifts of Hf in α-Al₂O₃", "Core-level shifts of Mg in α-Al₂O₃", "Core-level shifts of the host's atoms around a guest on a site of Al next to Mg on a site of Al in α-Al₂O₃"], "method": "Every value is calculated by DFT, and not measured, in the plane-wave PAW program VASP 6.6.1. The cell has 190 sites, on a lattice from r²SCAN in our DFT code, with one mean-value k-point, a cutoff of 410 eV and the PAW files Al_GW, Hf_sv_GW, Mg_GW and O. The start is the lowest state of this charge in an earlier search of many sites, shapes and spins, in r²SCAN and HSE06. Its relaxation is in the meta-GGA r²SCAN, as a closed shell. That state's bonds, charges and core levels are used to choose at most three atoms, within 5.5 Å of the defect. On that structure, r²SCAN, the screened hybrid HSE06 and the GGA PBEsol give each one's binding energy as the difference of two total energies (ΔSCF), without and with a whole core hole. Its electron leaves the cell, the valence electrons relax, and the atoms and the other core electrons are held. The hole has no spin, and there is no spin–orbit coupling. Such an energy holds a constant of the PAW file, so only its shift is given, from a reference in the same supercell. Our own code aligns each cell with the perfect one by its far atoms' core levels, and takes out the potential of a charged defect's images, as Kumagai and Oba's point charges (Phys. Rev. B 89, 195205) in the crystal's calculated static permittivity. Bader charges are from critic2, with the smooth valence density summed in the whole density's basins, so they can differ from all-electron ones. The warm-ups start from neutral atoms' density, which in a charged cell draws a harmless warning from VASP's mixer (BRMIX).", "definitions": "A positive shift is to a higher binding energy. It's that between two peaks of one sample, with one Fermi level, in the limit of few defects. A defect that moves the Fermi level also moves all the peaks together, which isn't counted. A charged defect's own potential is counted, with no screening by free carriers or by a nearby defect of the other sign. The initial-state part is from the Kohn–Sham core level in the ground state, and the screening part is the rest, which is negative where the electrons screen the hole better than at the reference. The final state is the one that an SCF with a closed shell reached, and there are no satellites, widths or intensities. Few atoms lie beside a dilute defect, so a shift doesn't show that its peak could be seen. A small v is a vacancy.", "lab_check": "This method missed its lab check, whose mark was a mean miss of 25%. On 36 shifts of a host's atom with one or two known bonds changed, r²SCAN's mean miss was 0.63 eV, or 56% of the measured shifts' mean size (59% in HSE06 and 52% in PBEsol). Of the 34 that were measured at 0.3 eV or more, it gave 33 the right sign and 1 almost no shift, but it gave the smaller shift of Si–H in silicon the wrong sign. All are lines of O, C, Si, Ge or As, so no metal's line was checked, and none was measured at a lone defect in a bulk crystal. They are of the same bond at a surface, at an interface or in a film, where its strain, screening and charge differ. Our shift was too large in 13 of the 14 where our defect was charged (mostly O–H), and too small in 15 of the 22 where it was neutral. On 6 shifts between two forms of a guest, mostly in heavily doped or implanted samples, r²SCAN's mean miss was 2.55 eV (89%), with every sign right. Most of that miss is from two shifts in SiO₂ between forms of opposite charge, which it made about 2.5 times too large.", "known_error": "In our tests in r²SCAN, a cell about twice as large moved 35 shifts at 16 charged defects by a mean 0.02 eV (1.5% of their mean size) and at most 0.08, and 12 shifts at 6 neutral ones by a mean 0.04 eV (6%) and at most 0.15, at a deep defect in silicon. A cutoff of 600 eV with harder PAW files for the light elements moved 20 shifts by a mean 0.01 eV (0.7%). Like atoms' core levels in the perfect cells differ by up to 0.04 eV, and mostly by under 0.01, so a shift of under 0.1 eV means little. Searching 61 defects again, with three times the random moves, found a lower state at 7 of their 183 stable charges (4%).", "notes": ["In our tests on a few gas molecules, this PAW file for Hf, with its frozen core, made Hf 4f shifts from the HfO₂ molecule's line about 0.3 eV (19%) larger than all-electron ΔSCF's in PySCF.", "In our test on one pair of gas molecules, the frozen core of this PAW file for Mg made the Mg 2p shift 13% larger than all-electron ΔSCF's in PySCF."], "lines": [{"line": "Hf 4f", "atom": "Hf1", "which": "the defect's own Hf", "neighbours_in_r²SCAN": "6 O at 1.95 to 2.15 Å", "Bader_charge_in_r²SCAN_e": 2.59, "against": "the line of Hf_Al(+1) in the same crystal", "shift_eV": {"r²SCAN": -0.52, "HSE06": -0.52, "PBEsol": -0.51}, "agreement_between_methods": "The three methods agree on the sign. They span 0.01 eV, or 2% of their mean size.", "parts_in_r²SCAN_eV": {"initial_state": -0.52, "screening": 0.0}, "alignment_and_images_included_in_r²SCAN_eV": -0.36, "reference_sites_in_r²SCAN": [{"neighbours": "6 O at 1.97 to 2.12 Å", "Bader_charge_e": 2.6}]}, {"line": "Mg 2p", "atom": "Mg2", "which": "the defect's own Mg", "neighbours_in_r²SCAN": "6 O at 1.90 to 2.14 Å", "Bader_charge_in_r²SCAN_e": 1.66, "against": "the line of Mg_Al(-1) in the same crystal", "shift_eV": {"r²SCAN": 0.57, "HSE06": 0.58, "PBEsol": 0.56}, "agreement_between_methods": "The three methods agree on the sign. They span 0.02 eV, or 4% of their mean size.", "parts_in_r²SCAN_eV": {"initial_state": 0.61, "screening": -0.04}, "alignment_and_images_included_in_r²SCAN_eV": 0.43, "reference_sites_in_r²SCAN": [{"neighbours": "6 O at 1.95 to 2.09 Å", "Bader_charge_e": 1.66}]}, {"line": "O 1s", "atom": "O5", "which": "the O whose bonds the defect changes most, or one of several such, which is on or near a site of its own, 2.0 Å from the nearest part of the defect", "neighbours_in_r²SCAN": "2 Al at 1.81 to 1.91 Å, 1 Hf at 1.95 Å and 1 Mg at 2.14 Å", "Bader_charge_in_r²SCAN_e": -1.51, "against": "the line of O in the perfect crystal", "shift_eV": {"r²SCAN": -0.04, "HSE06": -0.02, "PBEsol": -0.05}, "agreement_between_methods": "The three methods agree that it's within 0.1 eV of zero. They span 0.03 eV.", "parts_in_r²SCAN_eV": {"initial_state": 0.15, "screening": -0.19}, "alignment_and_images_included_in_r²SCAN_eV": 0.06, "reference_sites_in_r²SCAN": [{"neighbours": "4 Al at 1.86 to 1.97 Å", "Bader_charge_e": -1.67}]}], "structure_in_r²SCAN": {"shape": "One Hf lies on a 6-fold site of Al, with 6 O at 1.95 to 2.15 Å. One Mg lies on a 6-fold site of Al, with 6 O at 1.90 to 2.14 Å. Those two atoms are 2.88 Å apart.", "largest_force_eV_per_Å": 0.03, "nearest_and_most_shifted_atoms": {"columns": "atom, x, y and z (Å from the defect's middle), Bader charge (e), and initial-state shift (eV; Al 2p, Hf 4f, Mg 2p and O 1s) from its own site in the perfect crystal, or for one of the defect's own atoms from its reference", "rows": ["Hf1 0.008 -1.401 0.334 +2.59 -0.52", "Mg2 -0.008 1.401 -0.333 +1.66 +0.61", "O3 1.012 2.793 -1.129 -1.65 -0.64", "O4 -1.775 1.424 -1.118 -1.65 -0.61", "O5 -0.847 0.140 1.174 -1.51 +0.15", "O6 1.820 -1.557 1.121 -1.54 +0.53", "O7 0.758 -0.231 -1.193 -1.55 -0.07", "O8 -0.989 -2.950 1.112 -1.55 +0.49", "O9 -0.764 2.632 1.140 -1.65 -0.58", "O10 1.487 1.293 1.124 -1.66 -0.37", "O11 -1.517 -1.486 -1.134 -1.59 +0.31", "O12 0.788 -2.772 -1.130 -1.60 +0.17", "Al13 -0.017 1.355 2.385 +2.51 -0.14", "Al14 -2.371 2.666 0.244 +2.51 -0.16", "Al15 2.367 2.666 0.236 +2.51 -0.12", "Al16 0.021 -1.449 -2.484 +2.51 +0.12", "O17 3.155 3.954 -1.077 -1.67 -0.21"]}, "references": {"Hf_Al(+1)": "One Hf lies on a 6-fold site of Al, with 6 O at 1.97 to 2.12 Å.", "Mg_Al(-1)": "One Mg lies on a 6-fold site of Al, with 6 O at 1.95 to 2.09 Å."}, "primitive_cell_Å": ["-4.7596 0.0000 0.0000", "2.3798 -4.1219 0.0000", "-2.3798 1.3740 4.3321"], "supercell_matrix": [[-2, -3, -1], [0, 2, -1], [3, 0, -1]], "nearest_image_Å": 12.7}, "run_times": ["r²SCAN relaxation in VASP, with core levels and a triplet's single point, 3 runs (190 atoms): 558 to 1,055 s each on 16 vCPUs (AMD EPYC, Intel Xeon).", "r²SCAN relaxation of the perfect cell in VASP, with core levels and Bader charges (190 atoms): 284 s on 16 vCPUs (AMD EPYC).", "r²SCAN single point in VASP, and its Bader charges in critic2, 4 runs (190 atoms): 188 to 267 s each on 16 vCPUs (AMD EPYC, Intel Xeon).", "r²SCAN single points without a core hole and with each, in VASP, from a semilocal warm-up, 4 runs (190 atoms): 305 to 896 s each on 16 vCPUs (AMD EPYC, Intel Xeon).", "HSE06 single point without a core hole, in VASP, from a semilocal warm-up, 4 runs (190 atoms): 979 to 1,522 s each on 16 vCPUs (AMD EPYC).", "HSE06 single point with a core hole, in VASP, from a semilocal warm-up, 6 runs (190 atoms): 1,090 to 2,020 s each on 16 vCPUs (AMD EPYC, Intel Xeon).", "PBEsol single points without a core hole and with each, in VASP, from a semilocal warm-up, 4 runs (190 atoms): 229 to 628 s each on 16 vCPUs (AMD EPYC).", "PBEsol single point without a core hole, in VASP, from a semilocal warm-up (190 atoms): 63 s on 16 vCPUs (Intel Xeon)."]}